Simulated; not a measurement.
{"formula": "Y2Mg3Ag", "space_group": "Pmm2", "property": "plasma frequency and Fermi velocity", "method": {"name": "r²SCAN", "program": "The DFT code and BoltzTraP2 26.3.1", "known_error": "In our tests on 28 metals, its plasma frequencies missed the measured ones by 13% in the median and were mostly too high, most of all in the magnets Fe and FeSn, at 1.7 and 2.6 times the measured."}, "notes": ["BoltzTraP2 interpolated the bands from 612 irreducible k-points. The sums over the Fermi surface are at 300 K, without spin–orbit coupling. The plasma frequency is Drude's, unscreened. All electrons are taken to have one mean free path λ, which isn't calculated. Correlations that make electrons heavier are left out.", "These are the figures of the magnetic order that is given, and can change much with that order."], "caution": "The crystal's structure or ground state is in some doubt; see the notes after the results.", "structure": {"cell": {"a": 3.418, "b": 5.028, "c": 8.711}, "sites": [["Y", "1a", 0, 0, 0], ["Y", "1b", 0, 0.5, 0.464], ["Mg", "1c", 0.5, 0, 0.3159], ["Mg", "1c", 0.5, 0, 0.6526], ["Mg", "1d", 0.5, 0.5, 0.8214], ["Ag", "1d", 0.5, 0.5, 0.1492]], "relaxed_in": "r²SCAN", "starting_structure": "a calculated one from the Alexandria database"}, "values": {"plasma_frequency_eV": 3.75, "rms_fermi_velocity_1e5_m_per_s": 4.02, "resistivity_times_mean_free_path_1e-16_ohm_m2": 15.5, "lowest_plasma_frequency_eV": 3.46, "highest_plasma_frequency_eV": 4.13, "resistivity_times_mean_free_path_along_best_axis_1e-16_ohm_m2": 12.7, "resistivity_times_mean_free_path_along_worst_axis_1e-16_ohm_m2": 18.4, "spin_polarisation_of_current_percent": 6}, "ground_state": {"method": "r²SCAN", "program": "dft", "energy_above_hull_meV_per_atom": 87, "magnetic_order": "ferromagnetic", "kind_of_order_is_decided_in_this_method": false}, "notes_on_the_results": {"notes": ["The plasma frequency is 4.13 eV along a, 3.64 along b and 3.46 along c, with a root mean square of 3.75.", "The resistivity times λ is 12.7 × 10⁻¹⁶ Ω m² along a, 16.7 along b and 18.4 along c, with a harmonic mean of 15.5.", "The mean plasma frequency is 2.73 eV for the majority spin and 2.58 eV for the minority spin, which add in squares. In these sums the two spins have 0.48 and 0.35 states per eV and atom, with root-mean-square velocities of 3.83 and 4.26 × 10⁵ m/s. With one relaxation time, the current's spin polarisation is 6%, in favour of the majority spin.", "The remaining notes are on the crystal's structure and ground state.", "The magnetic order is undecided, since the lowest states are too close to rank with confidence. DFT often gives a metal weak moments that the real one lacks, so this one's may not be real."]}, "run_times": {"this_property": ["r²SCAN single point with band energies, 5 runs (6 atoms, 560 k-points, spin-polarised): from 37 s (bands at 249 k-points) to 73 s (bands at 612 k-points) on 16 vCPUs (Intel Xeon), summing to 3.8 min.", "BoltzTraP2, band interpolation and Boltzmann transport, 3 runs (6 atoms, 14 bands): from 7 s (100 irreducible k-points) to 9 s (612 irreducible k-points) on 4 vCPUs (Intel Xeon), summing to 24 s.", "Together these used 63 vCPU-minutes."]}}